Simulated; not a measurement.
{"formula": "MgTi2Ni3", "space_group": "P4/mmm", "property": "magnetocrystalline anisotropy and orbital moments", "method": {"name": "r²SCAN with spin–orbit coupling, in the projected form, by second variation, summed by tetrahedra", "program": "dft", "known_error": "On 20 ferromagnetic metals in our tests, given their measured structures and orders, it had the measured easy direction for 16 and the anisotropy constant within a factor of two for 10, but another order can reverse its sign. r²SCAN has no unique form for spins that can tilt. On 60 random magnets with small cells, in the DFT code but with smearing, older PAW data and coarser k-meshes, the spin–orbit part in its multicollinear form, which we trust less, differed from the projected form's by a median of 21%, and had the other sign for 6. In the projected form, second variation came within 10% of self-consistent runs for 56 of the 58 of those that had both."}, "notes": ["The anisotropy is for 0 K, and includes the dipolar energy. We haven't tested the orbital moments against measurements."], "caution": "The crystal's structure or ground state is in some doubt; see the notes after the results.", "structure": {"cell": {"a": 3.011, "c": 9.154}, "sites": [["Mg", "1a", 0, 0, 0], ["Ti", "2g", 0, 0, 0.3354], ["Ni", "1d", 0.5, 0.5, 0.5], ["Ni", "2h", 0.5, 0.5, 0.1985]], "relaxed_in": "r²SCAN", "starting_structure": "a calculated one from the Alexandria database"}, "values": {"anisotropy_constant_MJ_per_m3": -0.034, "anisotropy_energy_meV_per_magnetic_atom": -0.018, "easy_plane_at_right_angles_to": "c", "direction_is_clear_of_the_k_point_error": true, "orbital_moments_μB": {"spins along c": {"Ni1": 0.023, "Ni2": 0.006}, "spins along a": {"Ni1": 0.034, "Ni2": 0.005}}}, "ground_state": {"method": "r²SCAN", "program": "dft", "energy_above_hull_meV_per_atom": 37, "magnetic_order": "antiferromagnetic"}, "notes_on_the_results": {"notes": ["In the calculated order, spins are opposed in all of the Ni1–Ni1 pairs at 3.01 Å and in none at 4.26 Å. An element's sites are numbered as they come in the structure. The real crystal's pattern can be another.", "Spin–orbit coupling is added to the collinear state by second variation. In r²SCAN the spin moments within atomic spheres are Ni1 ±0.53, Ni2 ±0.07 μB.", "The spins lie in the plane at right angles to c. Along c they cost 0.0175 meV per magnetic atom more, so K = −0.0338 MJ/m³, to within about 0.0022 from the k-points and how they are summed.", "In meV per magnetic atom, the energy along a less that along c is made of −0.0179 from spin–orbit coupling in second variation with smearing, −0.0004 from removing the smearing and +0.0008 from the dipolar fields between the atoms (without a sample's shape). Half the change in each element's spin–orbit energy is Mg +0.0000, Ti +0.0009, Ni −0.0187. That splits what two elements cause together equally between them, and would add up to the first part if second order were exact.", "Orbital moments are means over a site's atoms, projected on orthogonalised (Löwdin) atomic orbitals, in second variation, and positive where parallel to the atom's spin.", "The dipolar part is summed over the spin density of the run without spin–orbit coupling. It leaves out each atom's field on itself, taking an atom to be all the points that lie nearest to it.", "In its projected form, r²SCAN sees the spin density only along the direction that is being tested, so a tilt of the spins away from that direction has no exchange field.", "The finest k-mesh has 1,728 points. The directions' energies are summed on it by tetrahedra, which have no smearing but converge more slowly with the k-mesh. The density, the spin and orbital moments and the elements' shares have a Gaussian smearing of 0.1 eV. The PAW data and the cutoff, of 528 eV, are the defaults of the DFT code.", "The remaining notes are on the crystal's structure and ground state.", "Only some starts reach its moments, and DFT often gives such a metal moments that the real one lacks, so this one's may not be real."]}, "run_times": {"this_property": ["r²SCAN single point (12 atoms, 216 k-points, spin-polarised): 22 s on 4 vCPUs (Intel Xeon).", "NumPy and SciPy, dipolar sum over the spin density: 4 s on 4 vCPUs (Intel Xeon).", "r²SCAN single point with force-theorem magnetic anisotropy, continued from the converged state (12 atoms, 216 k-points, 1,728-point k-mesh for the non-self-consistent bands, spin-polarised): 2.7 min on 4 vCPUs (Intel Xeon).", "Together these used 12 vCPU-minutes."]}}